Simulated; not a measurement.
{"formula": "GaN", "space_group": "F-43m", "property": "relaxed structure and ground state", "method": {"name": "r²SCANh", "program": "dft", "in_general": "The crystal is relaxed with density functional theory in a plane-wave PAW code, using r²SCANh, a hybrid of r²SCAN with a tenth of exact exchange, with spin. DFT starts from a learned potential's guess (PET-MAD or PET-OMat) where that lies near the starting structure, and from the starting structure too where the guess goes far. A few collinear magnetic orders are tried wherever a moment survives, and the relaxation keeps the starting symmetry unless such an order lowers it. All this is at 0 K, for perfectly ordered crystals, without zero-point energy, spin–orbit coupling, a Hubbard U or long-range dispersion forces. Here r²SCAN relaxes each crystal first and searches its magnetic orders. r²SCANh then relaxes it again on a coarser k-mesh, and its energy is corrected to the usual mesh by the change that r²SCAN shows between the two. That leaves an error of about 2 meV per atom in an insulator, and up to 20 in a metal. Where both functionals give a crystal no moments and a gap of over 0.15 eV, and r²SCAN shows that the coarser mesh displaces its structure, that is corrected in the same way."}, "values": {"volume_Å3_per_atom": 11.29, "density_g_per_cm3": 6.16, "formation_energy_eV_per_atom": -0.667, "band_gap_eV": 2.93, "least_direct_gap_eV": 2.93, "magnetic_order": "none"}, "structure": {"cell": {"a": 4.486}, "sites": [["Ga", "4a", 0, 0, 0], ["N", "4c", 0.25, 0.25, 0.25]], "relaxed_in": "r²SCANh", "starting_structure": "a calculated one from the Open Quantum Materials Database", "before_relaxation": {"space_group": "F-43m", "cell": {"a": 4.516}, "sites": [["Ga", "4a", 0, 0, 0], ["N", "4c", 0.25, 0.25, 0.25]]}}, "notes_on_the_results": {"notes": ["Relaxed GaN: space group F-43m, 2 atoms in the primitive cell, 11.29 Å³ per atom, 6.16 g/cm³", "Neighbours: Ga has 4 N at 1.94 Å [GaN₄ tetrahedron]. N has 4 Ga at 1.94 Å. The shortest Ga–Ga distance is 3.17 Å.", "Formation energy: −0.667 eV per atom, from α-Ga (space group Cmce) and N₂ molecules.", "Magnetism: no moments.", "r²SCAN had relaxed the crystal to 11.37 Å³ per atom.", "Band gap (r²SCANh): 2.93 eV, direct, at Γ. On this structure r²SCAN's gap is 2.22 eV, and direct."]}, "run_times": {"this_calculation": ["r²SCAN single point, 4 runs (2 atoms): from 1 s to 2 s (both of those: 12×12×12 k-mesh) on 4 vCPUs, summing to 6 s.", "r²SCAN relaxation (2 atoms, 7×7×7 k-mesh, 2 steps): 1 s on 4 vCPUs (Intel Xeon).", "r²SCANh relaxation (2 atoms, 6×6×6 k-mesh, 4 steps): 20 s on 16 vCPUs (AMD EPYC).", "r²SCAN single point with band energies, 2 runs (2 atoms, 7×7×7 k-mesh): 2 s (bands at 96 k-points) and 2 s (bands at 2 k-points) on 4 vCPUs (AMD EPYC).", "r²SCANh single point (2 atoms, 7×7×7 k-mesh): 4 s on 16 vCPUs (AMD EPYC).", "Together these used 7.1 vCPU-minutes."]}}